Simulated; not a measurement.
{"property": "adsorption energy", "adsorbate": "F2", "adsorbate_name": "fluorine", "adsorbate_formula": "F2", "surface": "bare Rh(111)", "series": ["Adsorption of the halogens on bare Rh(111), changing the halogen", "Adsorption of fluorinating gases on bare Rh(111), changing the gas", "Adsorption of F2 on the close-packed faces of bare metals, changing the metal"], "definition": "The energy of the slab with one adsorbate, less those of the relaxed clean slab and the free adsorbate, so that a negative one means binding. It has no zero-point, thermal or spin–orbit term.", "method": "Plane-wave PAW DFT, with a dipole correction and Gaussian smearing of 0.2 eV, extrapolated to none. r²SCAN+rVV10 relaxed the slabs at a cutoff of 570 eV with a shifted 2×2 mesh, and their energies are single points with a Γ-centred 3×3 mesh. rev-vdW-DF2, vdW-DF2 and RPBE each relaxed the lowest structure and its references again, with no search of its own (so a looser form may be lower in it) and with the slab scaled to its own lattice, at 510 eV (570 for vdW-DF2). The free adsorbate is in a box, at Γ with 0.01 eV of smearing. The DFT code's cutoffs are the middle of a smooth edge, and its single points have its search for lower electronic states. The slab's runs have no spin, though r²SCAN+rVV10 would lower the clean one's free energy at this smearing by 0.10 eV by making it magnetic, which is probably an artefact.", "slab": "The slab was cut from the bulk crystal, with 4 atomic layers. The lowest 2 are held at the bulk's places. Its cell has 64 Rh, and one adsorbate on one side, which is 1.01 per nm².", "search": "The learned potential PET-MAD with D3 and another learned potential proposed poses from 208 starts and 24 further moves. DFT took a few steps in 6 trials, and went on to relax 3. The search was for the whole molecule, and didn't look for its reactions, whose products may lie much lower. Starts were put in contact, so a barrier may lie between the gas and a structure here.", "known_errors": "Against 21 measured energies of atoms, CH₃, CO and NO on late transition metals, most at a higher coverage than ours, r²SCAN+rVV10 failed our check. It missed them by 0.55 eV on average (23% of their mean), always binding too strongly, and changes between like cases by 0.14 eV (38%). The other methods' errors in the energies were 20% in rev-vdW-DF2, 8% in vdW-DF2 and 8% in RPBE. For CO and NO alone r²SCAN+rVV10's error was 51%, and it put CO on another site on 4 of 5 metals where it is measured on top. None of those adsorbates had F. Against the RPA on its own structures, on Cu, Ru, Mo and TiN, r²SCAN+rVV10 bound molecules more strongly by 0.42 eV on average (44%, in 38 cases), and atoms and radicals by 0.45 eV (12%, in 17). rev-vdW-DF2 did so by 21% and 13%. In 70 random cases, two searches that were at least as thorough as this one differed by over 0.05 eV in five (by up to 1.2 eV, or about 50%), and in a sixth only one of them found a minimum with the molecule whole. So a lower structure is missed in a few per cent or more. In 25 cases, 1.3 to 2 times the area moved the energy by 0.02 eV on average (1%), and 0.19 at most. On ten metallic faces two more held layers moved CO's and O's energies by 0.06 eV on average (2%), and by 0.13 at most.", "outcome": "No start stayed whole when DFT relaxed it, even one that began with no bond to the surface, so there is no value for the whole adsorbate. The rest is for the lowest product of those starts or of the same at other sites, which needn't be the lowest that there is.", "energy_of_that_product_eV": {"r²SCAN+rVV10": -5.72, "rev-vdW-DF2": -5.19, "vdW-DF2": -5.28, "RPBE": -4.6}, "agreement": "The 4 functionals agree on the sign. They span 1.12 eV, or 20% of r²SCAN+rVV10's value.", "in_r²SCAN+rVV10": {"geometry": {"about": "A bond here is a distance within 0.4 Å of the sum of two covalent radii, or 0.3 Å with H.", "binding": "It is split into 2 × F (bonded to the surface's Rh). Within the adsorbate 1 F–F bond opened.", "bonds_to_the_surface": {"adsorbate F to surface Rh": {"ang": [2.19, 2.2, 2.23, 2.23, 2.23, 2.23], "bond_index_ICOBI": [0.17, 0.17, 0.15, 0.15, 0.15, 0.15]}}, "height_of_its_lowest_F_over_the_outermost_Rh_ang": 1.57, "largest_move_in_the_slab_but_for_H_ang": {"Rh": 0.04}, "shortest_distance_to_its_periodic_images_ang": 7.07}, "rVV10's_term_within_the_whole_eV": -0.18, "bader_charges_e": {"net_on_the_adsorbate's_atoms": -1.28, "at_its_closest_bonds_before_and_after": {"adsorbate F": [0.0, -0.64], "surface Rh": [-0.06, 0.14]}}, "dipole_of_the_free_adsorbate_debye": 0.0, "work_function_clean_and_covered_eV": [5.23, 5.56], "d_band_centre_of_the_clean_site_from_the_fermi_level_eV": {"Rh": -1.91}, "other_relaxed_structures": [{"binding": "It is split into 2 × F (bonded to the surface's Rh). Within the adsorbate 1 F–F bond opened.", "energy_from_the_same_zero_eV": -5.69}], "structure": {"about": "In Å, from the slab's nearest atom, with z along the outward normal.", "cell_ang": [[10.714, 0.0, 0.0], [-5.357, 9.279, 0.0], [0.0, 0.0, 23.0]], "adsorbate": ["F 1.34 -0.77 1.56", "F 5.37 -3.10 1.56"], "nearest_atoms_of_the_slab": ["Rh 0.00 0.00 0.00", "Rh 4.04 -2.33 -0.01", "Rh 6.75 -2.32 0.00", "Rh 5.38 -4.69 0.00", "Rh 2.73 0.01 0.00", "Rh 1.36 -2.37 0.00", "Rh 1.38 2.32 -0.02", "Rh -1.32 -2.35 -0.02", "Rh 5.40 0.01 -0.02", "Rh 2.69 -4.68 -0.02", "Rh 8.10 -4.67 -0.02"]}}, "as_the_other_functionals_relaxed_it": {"rev-vdW-DF2": {"lattice_longer_by_percent": 0.6, "bond_from_its_F_to_Rh_ang": 2.22}, "vdW-DF2": {"lattice_longer_by_percent": 4.3, "bond_from_its_F_to_Rh_ang": 2.26}, "RPBE": {"lattice_longer_by_percent": 1.7, "bond_from_its_F_to_Rh_ang": 2.26}}, "orbital_levels_from_the_vacuum_eV": {"about": "An empty level within 1.2 eV of the vacuum is left out.", "r²SCAN+rVV10": {"free_adsorbate": {"highest_filled": -9.88, "lowest_empty": -5.14}}}, "runs_below": "They are those on the slab with its adsorbate, and any that ran out of memory. The references' had like inputs, and are left out with their warnings. The first steps were stopped after six on purpose, which the DFT code can call a failure.", "run_times": ["relaxations with a learned potential, and not DFT (66 atoms): 9 s on one shared H100.", "search for poses with the learned potential PET-MAD-S 1.6.0 and D3 (66 atoms): 469 s on 16 vCPUs (Intel Xeon).", "r²SCAN+rVV10 first steps from several poses in the DFT code, 2 runs (66 atoms): 162 to 496 s each on 8 vCPUs (AMD EPYC, Intel Xeon).", "r²SCAN+rVV10 relaxation, 2 runs (66 atoms): 188 to 1,056 s each on 8 vCPUs (AMD EPYC, Intel Xeon).", "r²SCAN+rVV10 single point, 2 runs (66 atoms): 677 to 1,184 s each on 8 vCPUs (Intel Xeon).", "rev-vdW-DF2 relaxation (66 atoms): 83 s on 8 vCPUs (Intel Xeon).", "rev-vdW-DF2 single point (66 atoms): 168 s on 8 vCPUs (Intel Xeon).", "vdW-DF2 relaxation (66 atoms): 72 s on 8 vCPUs (AMD EPYC).", "vdW-DF2 single point (66 atoms): 66 s on 8 vCPUs (AMD EPYC).", "RPBE relaxation (66 atoms): 77 s on 8 vCPUs (Intel Xeon).", "RPBE single point (66 atoms): 104 s on 8 vCPUs (Intel Xeon)."]}